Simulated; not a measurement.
{"formula": "SrPTe3", "space_group": "P2_1/c", "property": "point defect", "of": {"defect": "O on P's site"}, "method": {"name": "r²SCAN+rVV10 supercell at one k-point, searched from several starting structures in PBEsol, corrected for its size, and set against HSE06's band edges", "program": "VASP 6.6.1, with our DFT code for the band edges and the permittivity, and pydefect 0.10.1 for the correction"}, "notes": ["Charges from +1 to −3 were calculated, in a supercell of 60 atoms whose images lie 11.2 Å apart. There, at one mean-value k-point, away from Γ, VASP relaxed 19 defect structures with PBEsol, and then, with r²SCAN+rVV10, the best at each charge that the defect held. A relaxation stops, often at its first step in the second functional, once it is predicted to gain under 4 meV more in the first or 8 meV in the second, and that gain is counted. One that runs out of steps may have up to 50 meV left. The size correction (after Kumagai and Oba) uses a static permittivity of 11.3 to 13.6 by axis.", "Only the nearest neighbours are listed, so longer bonds may be left out.", "The remaining notes are on the crystal's structure and ground state.", "The gap in r²SCAN+rVV10 is typically 20 to 30% too narrow, by our tests."], "caution": "Some of these results are doubtful; see the notes after them.", "structure": {"cell": {"a": 7.653, "b": 8.181, "c": 12.729, "beta": 124.59}, "sites": [["Sr", "4e", 0.2223, 0.1022, 0.2546], ["P", "4e", 0.1124, 0.6027, 0.0591], ["Te", "4e", 0.1226, 0.1913, 0.9482], ["Te", "4e", 0.2696, 0.715, 0.9503], ["Te", "4e", 0.3774, 0.0102, 0.7705]], "relaxed_in": "r²SCAN+rVV10", "starting_structure": "a calculated one from the Alexandria database"}, "values": {"stable_charges": null, "transition_levels": null, "formation_energy_with_fermi_level_at_valence_band_top_eV": null, "formation_energy_with_fermi_level_in_mid_gap_eV": null}, "ground_state": {"method": "r²SCAN+rVV10", "program": "our DFT code", "energy_above_hull_meV_per_atom": 32, "magnetic_order": "none"}, "notes_on_the_results": {"notes": ["The band edges are HSE06's, by our DFT code, 1.9 eV apart. Aligned by the mean electrostatic potential, HSE06's valence-band top lies 0.26 eV below r²SCAN+rVV10's, and its conduction-band bottom 0.17 eV above r²SCAN+rVV10's, whose gap is 1.42 eV with the supercell's settings. These values leave out spin–orbit coupling, which narrows the ground state's gap by 0.06 eV. Unless it is said below, a deep level stays put while those edges move, so its depth changes by that edge's shift.", "The defect's levels aren't settled, since at a charge of −1 the whole cell rearranged. Started from the same rearrangement, the perfect supercell gains nothing that matters in PBEsol, so the rearrangement is the defect's own, and reaches too far for this cell.", "The study goes on without counting those runs of the defect, so none of the numbers below is settled. As the Fermi level rises through the gap, the defect's charge goes from +1 to 0, then −1, then −2. (+1/0) lies 1.02 eV above the valence-band top and 0.83 eV below the conduction-band bottom. (0/−1) lies 1.03 eV above the valence-band top and 0.82 eV below the conduction-band bottom. (−1/−2) lies 1.13 eV above the valence-band top and 0.72 eV below the conduction-band bottom. A missing state could only deepen the donor level.", "At a charge of +1, it has 1 P at 1.60 Å and 1 Te at 2.11 Å, where P had 1 P at 2.26 Å and 3 Te at 2.43 to 2.47 Å (of which 2 Te are now 3.37 to 3.57 Å away), and lies 0.5 Å off the site, and 2 Te atoms have moved 0.8 Å away from the defect's site. At a charge of 0, with one unpaired electron and 67% of the atoms' spin on one Te, it has 1 P at 1.60 Å and 1 Te at 2.11 Å, where P had 1 P at 2.26 Å and 3 Te at 2.43 to 2.47 Å (of which 2 Te are now 2.99 to 3.35 Å away), and lies 0.6 Å off the site, and one Te atom has moved 0.7 Å away from the defect's site. At a charge of −1, it has 1 P at 1.59 Å and 1 Te at 2.12 Å, where P had 1 P at 2.26 Å and 3 Te at 2.43 to 2.47 Å (of which 2 Te are now 3.07 to 3.35 Å away), and lies 0.7 Å off the site, and one Te atom has moved 0.8 Å away from the defect's site. At a charge of −2, with one unpaired electron and 59% of the atoms' spin on two Te and one P, it has 1 P at 1.52 Å, where P had 1 P at 2.26 Å and 3 Te at 2.43 to 2.47 Å (of which 3 Te are now 3.05 to 3.38 Å away), and lies 1.6 Å off the site, and 3 Te atoms have moved 0.8 to 1.0 Å off their sites.", "Formation energy, not settled: 3.51 eV with the Fermi level in mid-gap (2.58 eV at the valence-band top and 2.07 eV at the conduction-band bottom), under the conditions of growth that favour the defect most, with chemical potentials, counted from the elements at 0 K, of −3.71 eV for O and 0.00 eV for P, in equilibrium with elemental P, elemental Te, solid SrTe from the Materials Project and solid Sr₃(PO₄)₂ from the Materials Project. These energies put the crystal 32 meV per atom above its competing phases of other formulas, so it is taken as level with them, which narrows the chemical potentials' range or fixes them.", "At a charge of 0 the defect can capture a hole from the valence-band top, which frees 1.02 eV. Its luminescence isn't settled, since its levels aren't, so these numbers are only for information. The atoms then move, by 16.5 amu^½ Å in mass-weighted distance, and give 0.81 eV to phonons, so the emission peaks at 0.21 eV. Of that relaxation, 0.04 eV is the correction for the cell's size, mostly for the ions' polarisation beyond it. The motion and its forces are only those within the cell. By the forces that set off that motion, the phonons' mean energy is 7 meV, and so the Huang–Rhys factor is 115. That makes the band 0.18 eV wide at half its height in the cold, and 0.48 eV at 300 K. The two states' parabolas cross 0.01 eV up, which is the classical barrier to capture without light. Any error in HSE06's gap passes into these energies.", "At a charge of −1 at least one starting structure didn't settle, or rearranged the whole cell, and is left out.", "These further numbers aren't settled. Another state at a charge of −1 isn't counted, since the whole cell rearranged. If it is counted, then by r²SCAN+rVV10's own states, at +1, 0, −1, −2 and −3, (+1/−1) lies 0.62 eV above the valence-band top. The formation energy in mid-gap is then 2.89 eV, under the conditions of growth that favour the defect most."], "on_the_method": {"known_error": "Twenty donors' levels were 0.15 eV from measured ones on average, but the seven deeper than 0.1 eV were 0.4 off and the worst 1.4; formation energies were 0.5 eV off for Schottky and Frenkel pairs, nearly all in halides, and a like calculation of neutral oxygen vacancies was 0.8 eV off."}}, "run_times": {"this_property": ["Our DFT code, r²SCAN single point (20 atoms, 18 k-points): 14 s on 4 vCPUs (Intel Xeon).", "Our DFT code, r²SCAN single point (20 atoms, 60 k-points): 16 s on 16 vCPUs (AMD EPYC).", "Our DFT code, r²SCAN single point with band energies, 4 runs (20 atoms): from 18 s (36 k-points, bands at 4 k-points) to 29 s (18 k-points, bands at 70 k-points) on 16 vCPUs, summing to 96 s.", "Our DFT code, r²SCAN single point with band energies (20 atoms, 18 k-points, bands at 8 k-points): 21 s on 4 vCPUs (Intel Xeon).", "Our DFT code, HSE06 single point with band energies (20 atoms, 24 k-points, bands at 6 k-points): 9.5 min on 32 vCPUs (Intel Xeon).", "Our DFT code, r²SCAN DFPT Γ-point phonons, permittivity and Born charges with their ground state (20 atoms, 24 k-points, further k-points of its own for the field's response): 1.8 min on 16 vCPUs (AMD EPYC).", "pydefect, finite-size charge corrections, 23 runs: 2 to 3 s each on 4 vCPUs (AMD EPYC), summing to 59 s.", "Its runs, timed or not, include those on the perfect crystal, and any on an element, but not those behind its hull of competing phases."]}}